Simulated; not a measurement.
{"formula": "Mn2PtS6", "space_group": "C2/m", "property": "Bader charges", "method": {"name": "r²SCAN+rVV10, with Bader's analysis of the density", "program": "our DFT code", "known_error": "In our tests on over 100 crystals, our DFT code's and VASP's mean charges of an element differed by 0.01 e in the median, and by about 0.3 e at most, in perchlorates, where our DFT code's match a calculation with all the electrons."}, "notes": ["Sites are numbered by element in the order of the structure's list, and are given only where an element's atoms differ by 0.05 e or more.", "A Bader charge is not an oxidation state: in a salt it's usually smaller, and in an alloy it also counts how the atoms share the space.", "Our own script averages the atoms' charges, and gives any maximum of the density on a bond between two like atoms of a non-metal or metalloid to those atoms.", "The values leave out spin–orbit coupling.", "The remaining notes are on the crystal's structure and ground state.", "Without a U, the gap in r²SCAN+rVV10 of a compound with moments on an open d shell can be several times too narrow.", "r²SCAN+rVV10 can choose the wrong magnetic order, or give one to a crystal that really has none."], "values": {"mean_charges_e": {"Mn": 1.35, "Pt": 0.54, "S": -0.54}, "charges_of_unlike_sites_e": {"S1": -0.54, "S2": -0.69, "S3": -0.39}, "mean_basin_volumes_Å3": {"Mn": 9.0, "Pt": 15.3, "S": 23.1}}, "structure": {"cell": {"a": 15.04, "b": 3.42, "c": 6.907, "beta": 104.62}, "sites": [["Mn", "4i", 0.3313, 0, 0.6645], ["Pt", "2a", 0, 0, 0], ["S", "4i", 0.1639, 0, 0.0993], ["S", "4i", 0.1709, 0, 0.5698], ["S", "4i", 0.4925, 0, 0.7578]], "relaxed_in": "r²SCAN+rVV10", "starting_structure": "a calculated one from the Alexandria database"}, "ground_state": {"method": "r²SCAN+rVV10", "program": "our DFT code", "energy_above_hull_meV_per_atom": 20, "magnetic_order": "antiferromagnetic"}, "run_times": {"this_property": ["Our DFT code, r²SCAN+rVV10 single point with Bader charges (18 atoms, 144 k-points, spin-polarised): 38 s on 16 vCPUs (AMD EPYC)."]}}